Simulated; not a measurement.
{"formula": "Rb3Ac2PuTe6", "space_group": "C2/m", "property": "refractive index and optical absorption", "method": {"name": "r²SCAN+rVV10 by independent particles, moved to HSE06's gap, without excitons, local fields, phonons or spin–orbit coupling", "program": "dft", "known_error": "We have no test on magnets, and in our tests on 54 other crystals with direct gaps over 1.2 eV, it missed the refractive index measured below the gap by 3% on average."}, "notes": ["Spin–orbit coupling, which is left out, splits a partly filled f shell, and may change the gap and this spectrum markedly.", "The onsets share the error of HSE06's gap. We have no test on such magnets, and in our tests on four magnetic dioxides of actinides HSE06 missed the measured gap by 0.3 eV on average.", "Coordinates of k are in the reciprocal axes of the conventional cell.", "The remaining notes are on the crystal's structure and ground state.", "A partly filled 5f shell has several states in r²SCAN, and a calculation can end in one that is up to 0.1 eV per atom above the lowest, with another gap and another ranking of the magnetic orders.", "With moments on an open 5f shell, the gap in r²SCAN+rVV10 was typically one to two thirds of HSE06's in our tests, both without spin–orbit coupling, which may narrow them.", "r²SCAN+rVV10 can choose the wrong magnetic order, or give one to a crystal that really has none."], "caution": "Some of these results are doubtful; see the notes after them.", "values": {"refractive_index_at_long_wavelengths": 2.24, "electronic_permittivity": 5.01, "refractive_index_at_589_nm": 2.38, "refractive_index_at_589_nm_by_polarisation": {"perpendicular to the ab plane": 2.26, "along b": 2.44, "along a": 2.44}, "birefringence_at_long_wavelengths": 0.125, "birefringence_at_589_nm": 0.183, "abbe_number": null, "onset_of_direct_absorption_at_1_per_μm_eV": 2.49, "onset_above_band_gap_eV": 0.33, "onset_of_direct_absorption_at_10_per_μm_eV": 3.61, "direct_absorption_at_589_nm_per_μm": 0, "efficiency_of_an_ideal_solar_cell_0.5_μm_thick_by_direct_absorption_percent": 9.4}, "structure": {"cell": {"a": 8.28, "b": 14.292, "c": 8.859, "beta": 108.14}, "sites": [["Rb", "2a", 0, 0, 0], ["Rb", "4g", 0, 0.33, 0], ["Ac", "4h", 0, 0.1662, 0.5], ["Pu", "2d", 0, 0.5, 0.5], ["Te", "4i", 0.2506, 0, 0.7134], ["Te", "8j", 0.2308, 0.3398, 0.712]], "relaxed_in": "r²SCAN+rVV10", "starting_structure": "a calculated one from the Alexandria database"}, "ground_state": {"method": "r²SCAN+rVV10", "program": "dft", "energy_above_hull_meV_per_atom": 5, "magnetic_order": "ferromagnetic", "kind_of_order_is_decided_in_this_method": false}, "notes_on_the_results": {"notes": ["Every transition is moved up by 1.31 eV, which makes the least direct gap 2.29 eV, as in HSE06. The band gap in HSE06 is 2.16 eV, and without phonons nothing is absorbed between the two.", "The transition across r²SCAN+rVV10's least direct gap, at the zone-boundary point k = (0, 1, 0), is forbidden or nearly so: its Kane energy 2|p|²/m is under 0.01 eV. The first transition at that point whose mean Kane energy is 1 eV or more lies 0.89 eV higher.", "Some polarisation reaches 1 per μm at 2.37 eV, and at 3.03 eV all of them do, a spread of 0.66 eV. The first polarisation lies along a and the last nearly perpendicular to the ab plane, 82° apart. In between, the strongest absorption falls back to 0.62 per μm, at 2.86 eV.", "Up to 9 eV, the mean ε₂, smoothed by 0.1 eV, has peaks of 5.4 at 4.6 eV and 9.0 at 6.8 eV.", "The mean index rises by 0.1226 from 656 to 486 nm, for an Abbe number of 11.3, which doesn't count, since the crystal absorbs at or near those wavelengths.", "Sunlight (AM1.5G) offers 11.3 mA/cm² above the band gap of 2.16 eV, of which a film 500 nm thick on a mirror, with no reflection at its front, absorbs 5.5 by direct transitions. With only the radiative loss of a perfect absorber with that gap, a film's efficiency would be 9.4%. That is as uncertain as the absorption near the edge.", "The shift exceeds the gap that it corrects, so the strength of the absorption near the edge is uncertain. Where that absorption is strong, the index is uncertain too, even at long wavelengths. In a magnet one shift for all transitions is crude, and those within an ion's own shell, which colour many such crystals, are missing. With Pu, spin–orbit coupling could lower the edge by anything from almost nothing to about 1.2 eV, and no value from this spectrum is corrected for that. If p, d or f levels of Pu and Te form a band edge, spin–orbit coupling mixes them, which can brighten a weak or forbidden transition, though not one that parity forbids, and can shrink the spread between polarisations. r²SCAN+rVV10 misplaces the f levels of Pu, so the transitions from or to them are unreliable.", "The remaining notes are on the crystal's structure and ground state.", "The ground state's moments on plutonium are the spins alone, without the orbital moments that spin–orbit coupling brings. The real moments on plutonium, and their order, may be quite different, or they may vanish.", "The magnetic order is undecided, since the lowest states are too close to rank with confidence.", "The gap depends on the order: in r²SCAN+rVV10 and on the same k-points, another state, with opposed spins and no net moment, has a gap that is 0.09 eV wider."]}, "run_times": {"this_property": ["HSE06 single point with band energies, 2 runs (12 atoms, 12 k-points, bands at 5 k-points, spin-polarised): 7.3 to 8.7 min each on 32 vCPUs (Intel Xeon).", "PBEsol+U single point, 2 runs (12 atoms, 6 k-points, spin-polarised): 34 s to 1.8 min each on 4 vCPUs (Intel Xeon).", "PBEsol+U search for the lowest filling of the orbitals (12 atoms, 6 k-points, spin-polarised, light settings): 2.9 min on 4 vCPUs (Intel Xeon).", "r²SCAN+rVV10 single point with independent-particle optics, 2 runs (12 atoms, 144 k-points, spin-polarised): 9.5 min (1 k-point for the optics, 58 empty bands) and 35 min (119 empty bands, k·p interpolation between the k-points) on 16 vCPUs (Intel Xeon).", "Together these used 21 vCPU-hours."]}}